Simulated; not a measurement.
{"formula": "CdAs2", "space_group": "P2_1/c", "property": "electronic permittivity and Born charges", "method": {"name": "HSE06 perturbation theory, with the ions held, on the structure from r²SCAN+rVV10", "program": "dft", "known_error": "In our tests of HSE06 on 19 crystals without moments, the electronic permittivity was typically 2% from the measured one, and at worst 35% too low."}, "notes": ["The structure's stability wasn't tested in HSE06."], "caution": "Some of these results are doubtful; see the notes after them.", "structure": {"cell": {"a": 9.915, "b": 7.981, "c": 8.391, "beta": 102.24}, "sites": [["Cd", "4e", 0.0718, 0.2465, 0.3889], ["Cd", "4e", 0.3924, 0.6008, 0.2264], ["As", "4e", 0.0872, 0.7396, 0.9001], ["As", "4e", 0.2359, 0.5162, 0.4412], ["As", "4e", 0.2476, 0.5083, 0.9283], ["As", "4e", 0.3741, 0.567, 0.7145]], "relaxed_in": "r²SCAN+rVV10", "starting_structure": "a guess, made by putting other elements into another crystal's structure, and relaxing or resizing it with learned potentials"}, "values": {"electronic_permittivity": null, "refractive_index": null, "principal_refractive_indices": null, "birefringence": null, "reflectance_below_the_gap": null, "electronic_polarisability_Å3_per_formula_unit": null, "electronic_permittivity_tensor": null, "born_charges_e": null}, "ground_state": {"method": "r²SCAN+rVV10", "program": "dft", "energy_above_hull_meV_per_atom": 24, "magnetic_order": "none"}, "notes_on_the_results": {"notes": ["The numbers that follow are only as calculated, and are too unsure to count as results. The response to a field didn't converge with the k-points of our usual mesh, and no finer one was run.", "Electronic permittivity ε∞, with the ions held: 8.78 along b, and from 9.03 to 10.34 in the plane of a and c, with a mean of 9.38. Well below the gap and above the vibrations, the mean gives a refractive index of 3.063, and the birefringence is 0.252.", "Born charges in e, as means over directions: Cd1 +2.06 (principal values +1.80, +2.07 and +2.31), Cd2 +1.90 (principal values +1.02, +2.03 and +2.65), As1 −1.04 (principal values −1.60, −1.06 and −0.45), As2 −1.00 (principal values −1.54, −1.04 and −0.43), As3 −1.03 (principal values −1.54, −1.05 and −0.50), As4 −0.89 (principal values −1.26, −1.22 and −0.19).", "Where the gap without exact exchange is narrow or closed, as it is here, HSE06's electronic permittivity can be far off.", "The remaining notes are on the crystal's structure and ground state.", "The crystal lies 24 meV per atom above another structure of this formula, one from the Materials Project in space group I4_122.", "In r²SCAN+rVV10, a gap as narrow as this crystal's is often half the real one, or less."]}, "run_times": {"this_property": ["HSE06 single point (24 atoms, 18 k-points): 80 s on 16 vCPUs (Intel Xeon).", "HSE06 DFPT permittivity and Born charges with their ground state (24 atoms, 18 k-points): 65 min on 32 vCPUs (Intel Xeon).", "Together these used 35 vCPU-hours."]}}